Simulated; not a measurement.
{"series": "Capture at the (-1/-2) level of Zn_Al in wurtzite AlN, alone and with a neighbouring defect", "what_changes": "the neighbour", "about": "These values are gathered from the members' own records, and the series may have further members that aren't given here. A pair of members is compared in the methods that have both. The methods disagree on it if two put it in opposite orders, each by more than any stated margin, and it's otherwise too close to tell if one is within that margin. Signs are counted likewise. A percentage is null where the mean size is within the margin. Agreement between methods doesn't show that they're right.", "quantities": [{"quantity": "the level above the valence band, in eV", "methods_and_checks": ["DFT, in supercells of 120 to 224 sites, with the screened hybrid HSE06, r²SCAN with 1/ε∞ of exact exchange (DD-r²SCAN), the middle-range hybrid HISS and plain r²SCAN. Each has its own band edges and its own curves, along the line between the two charges' minima. A small v is a vacancy. HSE06's levels passed their lab check, missing 55 measured ones, mostly in Si, Ge and GaN, by 0.13 eV on average (10% of the gap), while HISS's and r²SCAN's failed it. HSE06's differences within a host missed by 0.14 eV, nearly their own mean size, its only three in oxides were about 0.4 eV too shallow, and no gate oxide or silicon nitride was checked."], "members": [{"member": "Zn_Al–v_Al", "note": "Its own record has further notes.", "DD-r²SCAN": 2.82, "HISS": 2.76, "r²SCAN": 1.81}, {"member": "Zn_Al–v_N", "note": "Its own record has further notes. It's outside the gap in r²SCAN.", "HSE06": 5.42, "DD-r²SCAN": 6.1, "HISS": 6.08, "r²SCAN": 4.92}, {"member": "Zn_Al–H_i", "note": "-1 is never the stable charge. Its own record has further notes.", "HSE06": 2.87, "DD-r²SCAN": 3.36, "HISS": 3.27, "r²SCAN": 2.35}, {"member": "Li_Al–Zn_Al", "note": "Its own record has further notes.", "HSE06": 1.65, "DD-r²SCAN": 2.19, "HISS": 2.13}, {"member": "Be_Al–Zn_Al", "note": "Its own record has further notes.", "HSE06": 1.74, "DD-r²SCAN": 2.26, "HISS": 2.18}, {"member": "C_N–Zn_Al", "note": "Its own record has further notes.", "HSE06": 2.92, "DD-r²SCAN": 3.5, "HISS": 3.45, "r²SCAN": 2.46}, {"member": "Mg_Al–Zn_Al", "note": "Its own record has further notes.", "HSE06": 1.71, "DD-r²SCAN": 2.23, "HISS": 2.14}, {"member": "Ca_Al–Zn_Al", "note": "Its own record has further notes.", "DD-r²SCAN": 2.46, "HISS": 2.37, "r²SCAN": 1.5}, {"member": "Zn_Al–Zn_Al", "note": "Its own record has further notes.", "HSE06": 1.79, "DD-r²SCAN": 2.3, "HISS": 2.19}, {"member": "Ge_Al–Zn_Al", "note": "-1 is never the stable charge. Its own record has further notes.", "HSE06": 4.69, "DD-r²SCAN": 5.28, "HISS": 5.19, "r²SCAN": 4.17}]}, {"quantity": "the mean of the two charges' relaxation energies, in eV", "methods_and_checks": ["DFT, in supercells of 120 to 224 sites, with the screened hybrid HSE06, r²SCAN with 1/ε∞ of exact exchange (DD-r²SCAN), the middle-range hybrid HISS and plain r²SCAN. Each has its own band edges and its own curves, along the line between the two charges' minima. A small v is a vacancy. These missed their lab check: 20 in HSE06, mostly in GaN, were too large by 0.17 eV on average (53% of their mean), as an offset and not a factor, though changes within a host were good to 28%."], "members": [{"member": "Zn_Al–v_Al", "note": "Its own record has further notes.", "HSE06": 0.61, "DD-r²SCAN": 0.73, "HISS": 0.83, "r²SCAN": 0.52}, {"member": "Zn_Al–v_N", "note": "Its own record has further notes.", "HSE06": 0.77, "HISS": 0.84, "r²SCAN": 0.76}, {"member": "Zn_Al–H_i", "note": "-1 is never the stable charge. Its own record has further notes.", "HSE06": 1.38, "DD-r²SCAN": 1.49, "r²SCAN": 1.27}, {"member": "Li_Al–Zn_Al", "note": "Its own record has further notes.", "DD-r²SCAN": 0.92, "HISS": 0.99, "r²SCAN": 0.6}, {"member": "Be_Al–Zn_Al", "note": "Its own record has further notes.", "HSE06": 0.75, "DD-r²SCAN": 0.86, "r²SCAN": 0.57}, {"member": "C_N–Zn_Al", "note": "Its own record has further notes.", "HSE06": 0.75, "HISS": 0.84, "r²SCAN": 0.7}, {"member": "Mg_Al–Zn_Al", "note": "Its own record has further notes.", "HSE06": 0.66, "DD-r²SCAN": 0.75, "HISS": 0.84, "r²SCAN": 0.51}, {"member": "Ca_Al–Zn_Al", "note": "Its own record has further notes.", "HSE06": 0.65, "DD-r²SCAN": 0.73, "HISS": 0.78}, {"member": "Zn_Al–Zn_Al", "note": "Its own record has further notes.", "DD-r²SCAN": 0.67, "HISS": 0.76}, {"member": "Ge_Al–Zn_Al", "note": "-1 is never the stable charge. Its own record has further notes.", "HSE06": 1.53, "DD-r²SCAN": 1.63, "HISS": 1.72}]}, {"quantity": "the classical barrier to capturing an electron, in eV, where the level is in the gap and the curves give one under 2.5", "methods_and_checks": ["DFT, in supercells of 120 to 224 sites, with the screened hybrid HSE06, r²SCAN with 1/ε∞ of exact exchange (DD-r²SCAN), the middle-range hybrid HISS and plain r²SCAN. Each has its own band edges and its own curves, along the line between the two charges' minima. A small v is a vacancy. These missed their lab check: half of 16 in HSE06 were 0.12 to 2.3 eV where the measured activation energy is under 0.09, so a high one doesn't show that the real capture is slow."], "members": [{"member": "Zn_Al–v_Al", "note": "Its own record has further notes. HSE06's is over 2.5."}, {"member": "Zn_Al–v_N", "note": "Its own record has further notes.", "DD-r²SCAN": 0.02, "HISS": 0.03}, {"member": "Zn_Al–H_i", "note": "-1 is never the stable charge. Its own record has further notes."}, {"member": "Li_Al–Zn_Al", "note": "Its own record has further notes. HSE06's rests on an extended curve."}, {"member": "Be_Al–Zn_Al", "note": "Its own record has further notes."}, {"member": "C_N–Zn_Al", "note": "Its own record has further notes."}, {"member": "Mg_Al–Zn_Al", "note": "Its own record has further notes. HSE06's is over 2.5."}, {"member": "Ca_Al–Zn_Al", "note": "Its own record has further notes. HSE06's is over 2.5."}, {"member": "Zn_Al–Zn_Al", "note": "Its own record has further notes. HSE06's is over 2.5."}, {"member": "Ge_Al–Zn_Al", "note": "-1 is never the stable charge. Its own record has further notes."}]}, {"quantity": "the classical barrier to capturing a hole, in eV, where the level is in the gap and the curves give one under 2.5", "methods_and_checks": ["DFT, in supercells of 120 to 224 sites, with the screened hybrid HSE06, r²SCAN with 1/ε∞ of exact exchange (DD-r²SCAN), the middle-range hybrid HISS and plain r²SCAN. Each has its own band edges and its own curves, along the line between the two charges' minima. A small v is a vacancy. These missed their lab check: half of 16 in HSE06 were 0.12 to 2.3 eV where the measured activation energy is under 0.09, so a high one doesn't show that the real capture is slow."], "members": [{"member": "Zn_Al–v_Al", "note": "Its own record has further notes. HSE06's and r²SCAN's rest on an extended curve."}, {"member": "Zn_Al–v_N", "note": "Its own record has further notes. HSE06's is over 2.5."}, {"member": "Zn_Al–H_i", "note": "-1 is never the stable charge. Its own record has further notes. HSE06's, DD-r²SCAN's and HISS's rest on an extended curve."}, {"member": "Li_Al–Zn_Al", "note": "Its own record has further notes. HSE06's, DD-r²SCAN's and HISS's rest on an extended curve."}, {"member": "Be_Al–Zn_Al", "note": "Its own record has further notes. HSE06's is 0.5 to 0.8, by where the extension begins. DD-r²SCAN's and HISS's rest on an extended curve. In HSE06 the range of the hole's barrier includes an extension from a point at which two orbitals seem to mix, which tends to be too high."}, {"member": "C_N–Zn_Al", "note": "Its own record has further notes. HSE06's and r²SCAN's rest on an extended curve."}, {"member": "Mg_Al–Zn_Al", "note": "Its own record has further notes. HSE06's, HISS's and r²SCAN's rest on an extended curve."}, {"member": "Ca_Al–Zn_Al", "note": "Its own record has further notes. HSE06's, DD-r²SCAN's, HISS's and r²SCAN's rest on an extended curve."}, {"member": "Zn_Al–Zn_Al", "note": "Its own record has further notes. HSE06's, DD-r²SCAN's and HISS's rest on an extended curve."}, {"member": "Ge_Al–Zn_Al", "note": "-1 is never the stable charge. Its own record has further notes. HSE06's is over 2.5."}]}]}